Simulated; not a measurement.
{"formula": "Li2ZnSnSe4", "space_group": "Pc", "property": "relaxed structure and ground state", "method": {"name": "vdW-DF-cx", "program": "VASP 6.6.1", "in_general": "The crystal is relaxed with density functional theory in VASP, a plane-wave PAW code, using vdW-DF-cx, a nonlocal van der Waals functional, with spin. DFT starts from a learned potential's guess (PET-MAD or PET-OMat) where that lies near the starting structure, and from the starting structure too where the guess goes far. A few collinear magnetic orders are tried wherever a moment survives, and the relaxation keeps the starting symmetry unless such an order lowers it. All this is at 0 K, for perfectly ordered crystals, without zero-point energy, spin–orbit coupling or a Hubbard U. VASP gives the energies, forces and stresses, and our own optimiser moves the atoms and the cell, with the stress corrected for the finite cutoff."}, "values": {"volume_Å3_per_atom": 24.76, "density_g_per_cm3": 4.31, "formation_energy_eV_per_atom": -0.774, "band_gap_eV": 1.53, "least_direct_gap_eV": 1.53, "magnetic_order": "none"}, "structure": {"cell": {"a": 6.727, "b": 7.054, "c": 10.72, "beta": 128.84}, "sites": [["Li", "2a", 0, 0.1588, 0], ["Li", "2a", 0.2546, 0.335, 0.7569], ["Zn", "2a", 0.7469, 0.3243, 0.2514], ["Sn", "2a", 0.4998, 0.173, 0.5035], ["Se", "2a", 0.116, 0.1829, 0.5004], ["Se", "2a", 0.3793, 0.3289, 0.2498], ["Se", "2a", 0.6293, 0.1691, 0.0087], ["Se", "2a", 0.8726, 0.3461, 0.7535]], "relaxed_in": "vdW-DF-cx", "starting_structure": "a measured one from the Crystallography Open Database", "before_relaxation": {"space_group": "Pc", "cell": {"a": 6.685, "b": 7.03, "c": 10.671, "beta": 128.74}, "sites": [["Li", "2a", 0, 0.159, 0], ["Li", "2a", 0.262, 0.3307, 0.766], ["Zn", "2a", 0.7396, 0.3249, 0.248], ["Sn", "2a", 0.4905, 0.1733, 0.4991], ["Se", "2a", 0.1115, 0.1819, 0.4969], ["Se", "2a", 0.3713, 0.329, 0.2493], ["Se", "2a", 0.6181, 0.165, 0.0036], ["Se", "2a", 0.8616, 0.343, 0.7473]]}}, "measured": ["Measured at an unlisted temperature: a = 6.685 Å, b = 7.030 Å, c = 10.671 Å and β = 128.74° (Zhang et al., Dalton Transactions, 2015; COD 7035178). The relaxed volume is 1.3% larger. In the measured cell, the relaxed fractional coordinates put every atom within 0.10 Å of its measured place."], "notes_on_the_results": {"notes": ["Relaxed Li₂ZnSnSe₄: space group Pc, 16 atoms in the primitive cell, 24.76 Å³ per atom, 4.31 g/cm³", "Neighbours: Li1 and Li2 have 4 Se at 2.52 to 2.57 Å [LiSe₄ tetrahedron, angles 106 to 114°]. Zn has 4 Se at 2.44 to 2.47 Å [ZnSe₄ tetrahedron, angles 105 to 114°]. Sn has 4 Se (2 at 2.55 and 2 at 2.56 Å) [SnSe₄ tetrahedron]. Se1, Se2, Se3 and Se4 have 1 Zn at 2.44 to 2.47 Å, 2 Li at 2.52 to 2.57 Å and 1 Sn at 2.55 to 2.56 Å. The shortest Li–Zn distance is 3.99 Å.", "Formation energy: −0.774 eV per atom, from bcc Li (space group Im-3m), hcp Zn (space group P6_3/mmc), white Sn (space group I4_1/amd; vdW-DF-cx puts this form 56 meV per atom lower than grey Sn) and trigonal Se (space group P3_121).", "Magnetism: no moments survive from a start with parallel spins.", "Band gap (vdW-DF-cx): 1.53 eV, direct, at Γ."]}, "run_times": {"this_calculation": ["VASP, vdW-DF-cx single point, 2 runs (16 atoms): 58 s (12 k-points, spin-polarised, light settings) and 78 s (54 k-points) on 32 vCPUs.", "The learned potential PET-OMat, finite-difference Hessian to precondition DFT's relaxation (16 atoms): 10 s on 4 vCPUs (Intel Xeon).", "VASP, vdW-DF-cx relaxation (16 atoms, 12 k-points, 3 steps): 1.7 min on 32 vCPUs (AMD EPYC).", "VASP, vdW-DF-cx single point with band energies (16 atoms, 36 k-points, bands at 96 k-points): 2.6 min on 32 vCPUs (AMD EPYC).", "Together these used 3.5 vCPU-hours."]}}